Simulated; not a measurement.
{"formula": "C6H7BrClN", "space_group": "P-1", "property": "orbital make-up of the electronic states", "method": {"name": "r²SCAN+rVV10, with Löwdin's projections of the states", "program": "our DFT code", "known_error": "In our tests on 61 crystals, our DFT code and VASP agreed within 0.05 eV on a centre and 1 point on a share nine times in ten, but another choice of orbitals often changes a share by 10 to 60% of itself, and typically moves a centre by 0.1 eV, or by 0.3 for an early metal's d and 0.7 for a metal's p."}, "notes": ["Our DFT code projects the states on free atoms' orbitals, made orthogonal by Löwdin's method, and our own script averages over energy, so counts and shares are approximate.", "A shell's centre is the mean energy of the middle 80% of its filled states, over all its element's atoms, and its marks are the means around their 10% and 90% points. Its count includes its share of the bonds, so a formally empty shell has one too.", "What a shell has below the lowest energy that is counted, as in the 2s bands of N, O and F, is left out, so its count can be short.", "Energies are from the valence-band top, and states are counted down to −12 eV. A shell may have gaps between its marks, so its centre is a mean and needn't be a level. Weight in a distant band can pull a mark far out, and the centre too.", "The shares of the highest filled and the lowest empty state are means over any states that are degenerate with them. Those within 0.3 eV can differ, since a flatter band nearby can outweigh that state.", "The rest of the states lies in shells that aren't named, such as most elements' outer s, or in no orbital, as between the atoms.", "These states are calculated without spin–orbit coupling, which would split Br 4p.", "The remaining notes are on the crystal's structure and ground state.", "In a crystal of molecules, the gap in r²SCAN+rVV10 was typically 35 to 45% narrower than by G₀W₀ in our tests."], "values": {"filled_shells": {"C 2p": {"electrons_per_atom": 2.8, "centre_eV": -4.79, "lower_mark_eV": -9.5, "upper_mark_eV": -1.0}, "H 1s": {"electrons_per_atom": 0.6, "centre_eV": -6.44, "lower_mark_eV": -9.5, "upper_mark_eV": -3.3}, "N 2p": {"electrons_per_atom": 3.9, "centre_eV": -8.04, "lower_mark_eV": -9.4, "upper_mark_eV": -5.0}, "Br 4p": {"electrons_per_atom": 5.7, "centre_eV": -0.65, "lower_mark_eV": -1.3, "upper_mark_eV": -0.2}, "Cl 3p": {"electrons_per_atom": 5.1, "centre_eV": -3.04, "lower_mark_eV": -6.5, "upper_mark_eV": -1.0}}, "shares_within_0.3_eV_of_the_valence_band_top_percent": {"Br 4p": 73, "C 2p": 19, "Cl 3p": 5, "N 2p": 2, "H 1s": 1, "the rest": 1}, "shares_within_0.3_eV_of_the_conduction_band_bottom_percent": {"C 2p": 88, "H 1s": 2, "Cl 3p": 1, "the rest": 8}, "shares_of_the_highest_filled_state_percent": {"C 2p": 51, "Br 4p": 32, "Cl 3p": 13, "N 2p": 3, "the rest": 1}, "shares_of_the_lowest_empty_state_percent": {"C 2p": 87, "Cl 3p": 3, "H 1s": 3, "the rest": 7}}, "structure": {"cell": {"a": 4.353, "b": 6.266, "c": 13.672, "alpha": 91.09, "beta": 94.19, "gamma": 102.94}, "sites": [["C", "2i", 0.0115, 0.2701, 0.2999], ["C", "2i", 0.0199, 0.5688, 0.7656], ["C", "2i", 0.0837, 0.4182, 0.1413], ["C", "2i", 0.1477, 0.0982, 0.2756], ["C", "2i", 0.2147, 0.2442, 0.116], ["C", "2i", 0.2512, 0.0849, 0.1824], ["H", "2i", 0.0577, 0.5404, 0.0884], ["H", "2i", 0.0775, 0.296, 0.453], ["H", "2i", 0.1268, 0.4359, 0.7445], ["H", "2i", 0.1705, 0.974, 0.3282], ["H", "2i", 0.2196, 0.5958, 0.5951], ["H", "2i", 0.2576, 0.8701, 0.5897], ["H", "2i", 0.3581, 0.952, 0.162], ["N", "2i", 0.1051, 0.7224, 0.6032], ["Br", "2i", 0.415, 0.2603, 0.5819], ["Cl", "2i", 0.3296, 0.2235, -0.0018]], "relaxed_in": "r²SCAN+rVV10", "starting_structure": "a measured one from the Crystallography Open Database"}, "ground_state": {"method": "r²SCAN+rVV10", "program": "our DFT code", "energy_above_hull_meV_per_atom": 166, "magnetic_order": "none"}, "notes_on_the_results": {"notes": ["The remaining notes are on the crystal's structure and ground state.", "Its volume ends 8% smaller than in the measured structure from which it began. The calculation leaves out thermal and zero-point expansion."]}, "run_times": {"this_property": ["Our DFT code, r²SCAN+rVV10 single point with density of states (32 atoms, 72 k-points, 468-point k-mesh for the density of states): 58 s on 16 vCPUs (AMD EPYC)."]}}